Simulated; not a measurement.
{"formula": "K3SnTe3", "space_group": "P2_1/c", "property": "electric field gradients and quadrupole couplings", "method": {"name": "r²SCAN+rVV10", "program": "dft", "known_error": "In our tests on 74 crystals, 83 quadrupole couplings of various elements lay typically 10% from the measured ones, and within 25% four times in five, though small ones can be far off."}, "notes": ["The gradients are for atoms at rest. Vzz is the tensor's principal value of largest size. A coupling is the size of eQVzz/h, for the isotope's tabulated quadrupole moment Q (Stone, IAEA, INDC(NDS)-0833, 2021). A site's number counts its element's sites in the structure's order.", "Spin–orbit coupling is left out, which can move the gradients at and beside Sn and Te. In our tests it moved some heavy elements' by next to nothing, and Bi's in Bi₂Se₃ by over half.", "The remaining notes are on the crystal's structure and ground state.", "The gap in r²SCAN+rVV10 is typically 20 to 30% too narrow, by our tests."], "caution": "Some of these results are doubtful; see the notes after them.", "values": {"sites": {"K1": {"Vzz_1e21_V_per_m2": 1.68, "asymmetry": 0.85, "Vzz_axis": "at 88° to its shortest bond (to Te)", "isotope": "39K", "quadrupole_coupling_size_MHz": 2.45, "highest_NQR_line_MHz": 1.37}, "K2": {"Vzz_1e21_V_per_m2": -0.78, "asymmetry": 0.86, "Vzz_axis": "at 23° to its shortest bond (to Te)", "isotope": "39K", "quadrupole_coupling_size_MHz": 1.14, "highest_NQR_line_MHz": 0.634}, "K3": {"Vzz_1e21_V_per_m2": -1.78, "asymmetry": 0.58, "Vzz_axis": "towards a neighbouring Te", "isotope": "39K", "quadrupole_coupling_size_MHz": 2.6, "highest_NQR_line_MHz": 1.37}, "Sn": {"Vzz_1e21_V_per_m2": -4.93, "asymmetry": 0.18}, "Te1": {"Vzz_1e21_V_per_m2": 48.1, "asymmetry": 0.04}, "Te2": {"Vzz_1e21_V_per_m2": 50.7, "asymmetry": 0.06}, "Te3": {"Vzz_1e21_V_per_m2": 49.6, "asymmetry": 0.13}}}, "structure": {"cell": {"a": 9.536, "b": 13.579, "c": 9.538, "beta": 116.34}, "sites": [["K", "4e", 0.003, 0.1553, 0.4883], ["K", "4e", 0.2254, 0.0658, 0.2032], ["K", "4e", 0.4407, 0.7179, 0.7979], ["Sn", "4e", 0.3464, 0.0083, 0.876], ["Te", "4e", 0.1685, 0.6341, 0.4262], ["Te", "4e", 0.2415, 0.1957, 0.8798], ["Te", "4e", 0.3553, 0.5266, 0.0964]], "relaxed_in": "r²SCAN+rVV10", "starting_structure": "a measured one from the Crystallography Open Database"}, "ground_state": {"method": "r²SCAN+rVV10", "program": "dft", "energy_above_hull_meV_per_atom": 0, "magnetic_order": "none"}, "notes_on_the_results": {"notes": ["Where the asymmetry is near 1, Vzz's sign and axis say little."]}, "run_times": {"this_property": ["r²SCAN+rVV10 single point with electric field gradients (28 atoms, 48 k-points): 32 s on 16 vCPUs (AMD EPYC)."]}}